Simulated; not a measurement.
{"formula": "RbMnBr2Cl", "space_group": "R-3m", "property": "magnetic ground state among collinear orders", "method": {"name": "r²SCAN+U+rVV10 (U = 1.7 eV on Mn)", "program": "dft", "known_error": "On oxides and halides with a U in our tests, it told rightly whether a magnet has a net moment or is an antiferromagnet in 158 of 184, missed measured ordered moments by 0.3 μB on average, and gave an order to 10 of 11 that really have none. Its competing phases and elements may have used any of our builds. Put on one zero, their energies agreed within 0.13 meV per atom in nine of ten, but about one magnetic run in fifty ended in another state."}, "notes": ["The moments are spins alone, and a site's is that within a sphere whose radius is about 0.4 of its atom's shortest bond.", "A label such as Mn1 counts that element's sites, in the structure's order.", "In our tests on five chlorides and bromides, the gap in r²SCAN with a U was up to 1.5 eV too narrow."], "caution": "Some of these results are doubtful; see the notes after them.", "values": {"magnetic_order": "antiferromagnetic", "kind_of_order_is_decided_in_this_method": true, "net_moment_μB_per_formula_unit": 0.0, "site_moments_μB": {"Mn1": [4.53, -4.53], "Mn2": [4.46, -4.46]}, "list_of_orders": [{"order": "the ground state's order (spins opposed in all of the Mn1–Mn2 pairs at 3.27 Å and all of the Mn2–Mn2 pairs at 5.05 Å)", "energy_meV_per_magnetic_atom": -27}, {"order": "spins opposed in all of the Mn1–Mn2 pairs at 3.27 Å and 2/3 of the Mn2–Mn2 pairs at 5.05 Å", "energy_meV_per_magnetic_atom": -24}, {"order": "spins opposed in half of the Mn1–Mn2 pairs at 3.27 Å and all of the Mn2–Mn2 pairs at 5.05 Å", "energy_meV_per_magnetic_atom": -20}, {"order": "parallel spins", "energy_meV_per_magnetic_atom": 0}]}, "structure": {"cell": {"a": 7.337, "c": 27.876}, "sites": [["Rb", "3a", 0, 0, 0], ["Rb", "6c", 0, 0, 0.2254], ["Mn", "3b", 0, 0, 0.5], ["Mn", "6c", 0, 0, 0.3826], ["Br", "18h", 0.1672, 0.8328, 0.558], ["Cl", "9e", 0.5, 0, 0]], "relaxed_in": "r²SCAN+U+rVV10 (U = 1.7 eV on Mn)", "starting_structure": "a calculated one, made by putting other elements into a structure from the Materials Project or the Crystallography Open Database and relaxing it with the learned potential PET-OMat"}, "ground_state": {"method": "r²SCAN+U+rVV10", "program": "dft", "energy_above_hull_meV_per_atom": 7}, "notes_on_the_results": {"notes": ["By their coarse meshes of k-points, the list's energies can be several meV off.", "Spins are opposed in all of the Mn1–Mn2 pairs at 3.27 Å. The spins form alternating (001) layers, 2.8 to 3.3 Å apart. The pairs that Cl bridges at over 140° are Mn–Cl–Mn at 5.05 Å (180°), all opposed.", "This is the lowest state found from ten collinear starts. The list's distances and energies, per Mn, are from rougher runs with fewer k-points, on the structure relaxed from parallel spins. With the full k-points, and relaxed only where that promised a gain, this state lies 27 meV per Mn below parallel spins. Relaxing this order promised next to no gain, so its structure is the one to which the parallel start relaxed. The list leaves out further states, from −19.6 up."]}}